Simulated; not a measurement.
{"formula": "ZnCr2S4", "space_group": "Fd-3m", "property": "the elastic constants, and the bulk, shear and Young's moduli", "method": {"name": "small strains, starting from the crystal as relaxed in BEEF-vdW", "program": "VASP 6.6.1", "run_in": "BEEF-vdW", "as_run": ["VASP strained the relaxed crystal, in BEEF-vdW."], "in_general": "The cell is strained slightly along each independent direction, its atoms are relaxed, and the elastic constants are read from the stresses, in the ground state's own method and magnetic order. The moduli are Hill's means for a dense polycrystal at 0 K. They say how a perfect crystal gives at first, and nothing of when it yields or breaks. Our DFT code, VASP or ABINIT gives the forces and stresses, and our own scripts fit the constants to them. Outside our DFT code they also relax the atoms, and they correct VASP's stress for its cutoff."}, "notes": ["VASP strained the relaxed crystal, in BEEF-vdW."], "structure": {"origin_choice": 2, "cell": {"a": 10.098}, "sites": [["Zn", "8a", 0.125, 0.125, 0.125], ["Cr", "16d", 0.5, 0.5, 0.5], ["S", "32e", 0.2603, 0.2603, 0.2603]], "relaxed_in": "BEEF-vdW", "starting_structure": "a measured one from the Crystallography Open Database"}, "values": {"bulk_modulus_in_GPa": 83, "shear_modulus_in_GPa": 41, "Young's_modulus_in_GPa": 106}, "notes_on_the_results": {"notes": ["Elastic constants in GPa (atoms relaxed under strains of about 1%): C₁₁ = 125, C₁₂ = 61.5, C₄₄ = 48.8.", "A polycrystal, by Hill's mean: bulk modulus 82.8 GPa, shear modulus 41.1 GPa, Young's modulus 106 GPa, Poisson's ratio 0.29."]}, "run_times": {"this_calculation": ["The learned potential PET-OMat, finite-difference Hessian to precondition DFT's relaxation, 3 runs (14 atoms): 7 to 8 s each on 4 vCPUs (Intel Xeon), summing to 22 s.", "VASP, BEEF-vdW relaxation in a fixed cell for the elastic constants, 3 runs (14 atoms, 8×8×8 k-mesh, spin-polarised): from 7.0 min (1 step) to 33 min (3 steps) on 16 vCPUs (AMD EPYC), summing to 72 min.", "Together these used 19 vCPU-hours."]}}